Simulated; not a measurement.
{"formula": "La3Si4", "space_group": "Cmcm", "property": "Bader charges", "method": {"name": "r²SCAN, with Bader's analysis of the density", "program": "our DFT code", "known_error": "In our tests on over 100 crystals, our DFT code's and VASP's mean charges of an element differed by 0.01 e in the median, and by about 0.3 e at most, in perchlorates, where our DFT code's match a calculation with all the electrons."}, "notes": ["Sites are numbered by element in the order of the structure's list, and are given only where an element's atoms differ by 0.05 e or more.", "A Bader charge is not an oxidation state: in a salt it's usually smaller, and in an alloy it also counts how the atoms share the space.", "Our own script averages the atoms' charges, and gives any maximum of the density on a bond between two like atoms of a non-metal or metalloid to those atoms.", "Electrons between the atoms, as in an electride, count as an atom's unless the density has a maximum there."], "caution": "The crystal's structure or ground state is in some doubt; see the notes after the results.", "values": {"mean_charges_e": {"La": 1.33, "Si": -1.0}, "charges_of_unlike_sites_e": {"Si1": -0.72, "Si2": -1.13, "Si3": -1.07}, "mean_basin_volumes_Å3": {"La": 23.5, "Si": 24.7}}, "structure": {"cell": {"a": 4.304, "b": 11.092, "c": 14.184}, "sites": [["La", "4c", 0, 0.0111, 0.25], ["La", "8f", 0, 0.3108, 0.097], ["Si", "4a", 0, 0, 0], ["Si", "4c", 0, 0.7234, 0.25], ["Si", "8f", 0, 0.4025, 0.6084]], "relaxed_in": "r²SCAN", "starting_structure": "a guess, made by putting other elements into another crystal's structure, and relaxing or resizing it with learned potentials"}, "ground_state": {"method": "r²SCAN", "program": "our DFT code", "energy_above_hull_meV_per_atom": 99, "magnetic_order": "none"}, "notes_on_the_results": {"notes": ["The remaining notes are on the crystal's structure and ground state.", "The crystal lies 99 meV per atom above another structure of this formula, one from Alexandria in space group Immm."]}, "run_times": {"this_property": ["Our DFT code, r²SCAN single point with Bader charges (14 atoms, 288 k-points): 15 s on 16 vCPUs (Intel Xeon)."]}}